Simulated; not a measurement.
{"formula": "CsV2WO8", "space_group": "P-3m1", "property": "relaxed structure and formation energy", "method": {"name": "r²SCAN+U (U = 1 eV on V and 3 eV on W)", "program": "dft", "known_error": "On oxides and halides with a U in our tests, it missed measured formation enthalpies by 0.03 eV per atom and volumes by 1% on average. Its competing phases and elements may have used any of our builds. Put on one zero, their energies agreed within 0.13 meV per atom in nine of ten, but about one magnetic run in fifty ended in another state."}, "notes": ["A learned potential took the relaxation's first steps, and DFT finished it. No distortion of lower symmetry was looked for, except any that an order of spins or orbitals brings, so the crystal may be unstable against one.", "The values with spin–orbit coupling rest on a further run, with no atom moved and the spins started along c. All the others leave it out.", "The hull is built from a list of measured and predicted phases of these elements, in the same method. Most of those were relaxed by a learned potential and then loosely by DFT, which in a few left the potential's cell as it was.", "The energies of the metals with a U, and of O₂, F₂ and Cl₂, each have a shift that is fitted to measured formation enthalpies.", "The states at the Fermi level are averaged over about 0.1 eV.", "A label such as O1 counts that element's sites, in the structure's order.", "The formation energy is relative to bcc Cs, V's fitted energy, W's fitted energy and O₂'s fitted energy.", "Our list of phases has no other structure of this formula, so none was compared.", "The formation energy isn't corrected for spin–orbit coupling.", "The magnetic orders were compared without spin–orbit coupling, which is strong on W, and can change which is lowest.", "r²SCAN+U can choose the wrong magnetic order, or give one to a crystal that really has none.", "A U can give moments to a compound with one d electron that really has none, as it does the metal SrVO₃, and VO₂, whose ions really pair."], "caution": "Some of these results are doubtful; see the notes after them.", "values": {"formation_energy_eV_per_atom": -2.34, "energy_above_hull_meV_per_atom": 45, "band_gap_eV": 0.0, "states_at_fermi_level_per_eV_per_atom": 0.11, "unenhanced_sommerfeld_coefficient_mJ_per_K2_per_mol_of_atoms": 0.25, "density_g_per_cm3": 4.12, "volume_Å3_per_atom": 18.37, "magnetic_order": "ferromagnetic", "kind_of_order_is_decided_in_this_method": false, "net_moment_μB_per_formula_unit": 1.0, "band_gap_with_spin_orbit_eV": 0.0, "states_at_fermi_level_with_spin_orbit_per_eV_per_atom": 0.1, "dimensions_of_bonding": 3, "is_polar": false, "nearest_neighbours_Å": {"V–O": 1.62, "W–O": 1.93, "Cs–O": 3.31}, "neighbours": {"Cs": "12 O (6 at 3.31 and 6 at 3.36 Å)", "V": "4 O (1 at 1.62 and 3 at 1.76 Å) [VO₄ tetrahedron]", "W": "6 O at 1.93 Å [WO₆ octahedron]", "O1": "1 V at 1.62 Å and 3 Cs at 3.31 Å", "O2": "1 V at 1.76 Å, 1 W at 1.93 Å (V–O–W 164°) and 1 Cs at 3.36 Å"}, "shortest_distances_of_other_pairs_Å": {"V–W": 3.65}, "lowest_mixture_of_other_formulas": [{"formula": "Cs6W11O36", "space_group": "R-3c", "share_of_atoms": 0.402, "formation_energy_eV_per_atom": -2.316}, {"formula": "Cs2V5O13", "space_group": "I4mm", "share_of_atoms": 0.303, "formation_energy_eV_per_atom": -2.421, "structure_is_from": "the Materials Project"}, {"formula": "VO2", "space_group": "P2_1/c", "share_of_atoms": 0.204, "formation_energy_eV_per_atom": -2.465, "structure_is_from": "our own calculations"}, {"formula": "CsV3O8", "space_group": "P2_1/m", "share_of_atoms": 0.091, "formation_energy_eV_per_atom": -2.386, "structure_is_from": "the Materials Project"}], "energy_above_that_mixture_meV_per_atom": 45}, "structure": {"cell": {"a": 5.57, "c": 8.205}, "sites": [["Cs", "1a", 0, 0, 0], ["V", "2d", "1/3", "2/3", 0.2907], ["W", "1b", 0, 0, 0.5], ["O", "2d", "1/3", "2/3", 0.0937], ["O", "6i", 0.1618, 0.8382, 0.3626]], "relaxed_in": "r²SCAN+U (U = 1 eV on V and 3 eV on W)", "before_relaxation": {"source": "a calculated one from the Alexandria database", "space_group": "P-3m1", "cell": {"a": 5.667, "c": 8.464}, "sites": [["Cs", "1a", 0, 0, 0], ["V", "2d", "1/3", "2/3", 0.2936], ["W", "1b", 0, 0, 0.5], ["O", "2d", "1/3", "2/3", 0.0984], ["O", "6i", 0.1618, 0.8382, 0.3638]]}}, "notes_on_the_results": {"notes": ["Through its 4 O, V shares corners with 3 W. Through its 6 O, W shares corners with 6 V. That count leaves out Cs.", "The magnetic order is undecided, since the lowest states are too close to rank with confidence.", "The V and W ions lie on a symmetry axis and, by a rough count from the net moment, may have their d level partly filled, and no run started from a Jahn–Teller distortion that alternates from ion to ion. So r²SCAN+U could have missed a gap that needs such a distortion, or an order of the orbitals or charges.", "Occupations of the d shells' natural orbitals, out of 1 for each spin, with U = 1 eV on V and 3 eV on W: V, majority 0.39 × 2, 0.37, 0.32 × 2 and minority 0.35, 0.32 × 2, 0.24 × 2; W, majority 0.54 × 2, 0.37 × 2, 0.33 and minority 0.36 × 2, 0.28, 0.25 × 2.", "The electrons with a U may settle in several states, and this is the lowest that a search found in this cell.", "Its Fermi level lies about 0.7 eV above a gap of about 2.0 eV, with 1 electron between them for every 12 atoms.", "The crystal comes out as a metal with its U, which suits insulators: a U favours moments, and an order of charges or orbitals that would open a gap can be missed."]}, "run_times": {"relaxation_and_ground_state": ["The learned potential PET-OMat, first guess at the structure, which DFT may not use (12 atoms): 7 s on 4 vCPUs (AMD EPYC).", "r²SCAN+U single point, 6 runs (12 atoms, spin-polarised): from 18 s (36 k-points, light settings) to 29 s (48 k-points) on 4 vCPUs (Intel Xeon), summing to 2.4 min.", "r²SCAN+U search for the lowest filling of the orbitals, 2 runs (12 atoms, 18 k-points, spin-polarised, light settings): 16 s to 2.4 min each on 4 vCPUs (Intel Xeon).", "r²SCAN+U single point, 9 runs (12 atoms): from 10 s (108 k-points, light settings) to 42 s (108 k-points, spin-polarised, light settings) on 4 vCPUs (Intel Xeon), summing to 4.2 min.", "r²SCAN+U single point, 10 runs (spin-polarised): from 8 s (24 atoms, 54 k-points, light settings) to 1.7 min (24 atoms, 288 k-points) on 16 vCPUs, summing to 6.2 min.", "r²SCAN+U relaxation, 2 runs (spin-polarised): 2.9 min (24 atoms, 90 k-points, 19 steps) and 16 min (12 atoms, 240 k-points, 7 steps) on 16 vCPUs (Intel Xeon).", "r²SCAN+U single point with band energies, 2 runs (12 atoms, 576 k-points, spin-polarised): 13 s (bands at 141 k-points) and 13 s (bands at 21 k-points) on 16 vCPUs.", "r²SCAN+U single point with density of states (12 atoms, 108 k-points, 864-point k-mesh for the density of states, spin-polarised): 20 s on 16 vCPUs (Intel Xeon).", "r²SCAN+U+SOC single point with density of states (12 atoms, 108 k-points, 864-point k-mesh for the density of states): 49 s on 16 vCPUs (Intel Xeon).", "Together these used 7.8 vCPU-hours."]}}